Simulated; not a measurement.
{"formula": "CoSb2O6", "space_group": "P4_2/mnm", "property": "relaxed structure and ground state", "method": {"name": "r²SCAN", "program": "VASP 6.6.1", "in_general": "The crystal is relaxed with density functional theory in VASP, a plane-wave PAW code, using r²SCAN, a meta-GGA functional, with spin. DFT starts from a learned potential's guess (PET-MAD or PET-OMat) where that lies near the starting structure, and from the starting structure too where the guess goes far. A few collinear magnetic orders are tried wherever a moment survives, and the relaxation keeps the starting symmetry unless such an order lowers it. All this is at 0 K, for perfectly ordered crystals, without zero-point energy, spin–orbit coupling, a Hubbard U or long-range dispersion forces. VASP gives the energies, forces and stresses, and our own optimiser moves the atoms and the cell, with the stress corrected for the finite cutoff.", "caveats": ["The ground state's runs didn't search the filling of the open d or f shell, so a state of lower energy, perhaps with a gap, may have been missed."]}, "structure": {"cell": {"a": 4.665, "c": 9.34}, "sites": [["Co", "2a", 0, 0, 0], ["Sb", "4e", 0, 0, 0.3324], ["O", "4f", 0.3088, 0.3088, 0], ["O", "8j", 0.3022, 0.3022, 0.3279]], "relaxed_in": "r²SCAN", "starting_structure": "a measured one from the Crystallography Open Database", "before_relaxation": {"space_group": "P4_2/mnm", "cell": {"a": 4.65, "c": 9.276}, "sites": [["Co", "2a", 0, 0, 0], ["Sb", "4e", 0, 0, 0.3358], ["O", "4f", 0.3082, 0.3082, 0], ["O", "8j", 0.3026, 0.3026, 0.3264]]}}, "values": {"volume_Å3_per_atom": 11.29, "density_g_per_cm3": 6.51, "formation_energy_eV_per_atom": -1.51, "cohesive_energy_eV_per_atom": 4.46, "band_gap_eV": 0.08, "least_direct_gap_eV": 0.08, "magnetic_order": "antiferromagnetic", "net_spin_moment_μB_per_formula_unit": 0.0, "largest_atomic_spin_moment_μB": 2.57}, "measured": ["Measured at an unlisted temperature: a = 4.650 Å and c = 9.276 Å (Reimers et al., Journal of Solid State Chemistry 83, 20, 1989; COD 1530639). The relaxed volume is 1.3% larger. In the measured cell, the relaxed fractional coordinates put every atom within 0.04 Å of its measured place."], "notes_on_the_results": {"notes": ["Relaxed CoSb₂O₆: space group P4_2/mnm, 18 atoms in the primitive cell, 11.29 Å³ per atom, 6.51 g/cm³", "Neighbours: Co has 6 O (2 at 2.04 and 4 at 2.07 Å) [CoO₆ octahedron, angles 78 to 102°]. Sb has 6 O (4 at 1.99 and 2 at 2.01 Å) [SbO₆ octahedron, angles 78 to 100°]. O1 has 2 Sb at 2.01 Å and 1 Co at 2.04 Å. O2 has 2 Sb at 1.99 Å and 1 Co at 2.07 Å. The shortest Co–Sb distance is 3.10 Å and Sb–Sb 3.13 Å.", "Formation energy: −1.510 eV per atom, from ferromagnetic fcc Co (space group Fm-3m, lower in r²SCAN than its usual form), rhombohedral Sb (space group R-3m) and O₂ molecules.", "Magnetism: undecided, since the lowest states are too close to rank with confidence. One has a net moment of 3.0 μB per formula unit, and the results here are for another, which is antiferromagnetic, with no net moment. Spins are opposed in half of the Co–Co pairs at 4.67 Å and in half at 5.72 Å. The spins form (100) layers 2.3 Å apart, two up and two down. The moments within atomic spheres, whose radii are about 0.4 of each atom's shortest bond and so grow with it, are Co ±2.57, O1 ±0.04, O2 ±0.04 μB.", "This is the lowest state found from six collinear starts. On the structure relaxed from parallel spins, rougher runs with fewer k-points give the states these energies in meV per Co, by the share of Co–Co pairs that are opposed: this order (half at 4.67 Å and half at 5.72 Å), −6.2; all at 4.67 Å and half at 5.72 Å, −4.8; parallel, 0; none at 4.67 Å and half at 5.72 Å, +1.5. With the full k-points, and relaxed only where that promised a gain, this state lies 6.6 meV per Co below parallel spins. Relaxing this order promised next to no gain, so its structure is the one to which the parallel start relaxed. The list leaves out further states, from +3.5 up.", "Band gap (r²SCAN): 0.08 eV, direct. That is in the zone of the magnetic cell, which is twice as large as the crystal's primitive cell and folds its bands."]}, "run_times": {"this_calculation": ["VASP, r²SCAN single point, 5 runs (light settings): from 6.1 min (18 atoms, 64 k-points) to 35 min (36 atoms, 32 k-points, spin-polarised) on 4 vCPUs (AMD EPYC), summing to 77 min.", "VASP, r²SCAN single point, 5 runs (spin-polarised): from 8.7 min (18 atoms, 216 k-points) to 62 min (36 atoms, 108 k-points) on 16 vCPUs, summing to 2.5 h.", "The learned potential PET-OMat, finite-difference Hessian to precondition DFT's relaxation (18 atoms): 15 s on 4 vCPUs (AMD EPYC).", "VASP, r²SCAN relaxation (18 atoms, 100 k-points, spin-polarised, 2 steps): 9.6 min on 16 vCPUs (AMD EPYC).", "VASP, r²SCAN single point with band energies (36 atoms, 108 k-points, bands at 65 k-points, spin-polarised): 52 min on 32 vCPUs (Intel Xeon).", "Together these used 76 vCPU-hours."]}}